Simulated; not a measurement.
{"formula": "HoVO3", "space_group": "P2_1/c", "property": "magnetic ground state among collinear orders", "method": {"name": "r²SCAN+U (U = 1 eV on V)", "program": "our DFT code", "known_error": "On oxides and halides with a U in our tests, it told rightly whether a magnet has a net moment or is an antiferromagnet in 158 of 184, missed measured ordered moments by 0.3 μB on average, and gave an order to 10 of 11 that really have none. Its competing phases and elements may have used any of our builds. Put on one zero, their energies agreed within 0.13 meV per atom in nine of ten, but about one magnetic run in fifty ended in another state."}, "notes": ["The moments are spins alone, and a site's is that within a sphere whose radius is about 0.4 of its atom's shortest bond.", "A label such as V2 counts that element's sites, in the structure's order.", "Ho is calculated as trivalent, with its 4f electrons held in the core, so their moment and levels are left out. Its PAW file is pslibrary's, regenerated with an added f projector that was set by agreement with VASP.", "In our tests on oxides, the gap in r²SCAN with a U missed measured ones by 0.5 eV on average, and was about as often too wide as too narrow.", "With a U, an order of the d orbitals can distort a crystal far more than it really does."], "caution": "Some of these results are doubtful; see the notes after them.", "structure": {"cell": {"a": 7.498, "b": 5.249, "c": 5.638, "beta": 90.06}, "sites": [["Ho", "4e", 0.2501, 0.0228, 0.4273], ["V", "2a", 0, 0, 0], ["V", "2b", 0.5, 0, 0], ["O", "4e", 0.0578, 0.1941, 0.6889], ["O", "4e", 0.2502, 0.6157, 0.541], ["O", "4e", 0.4402, 0.1837, 0.7005]], "relaxed_in": "r²SCAN+U (U = 1 eV on V)", "starting_structure": "a measured one from the Crystallography Open Database"}, "values": {"magnetic_order_without_4f_moments": "antiferromagnetic", "kind_of_order_is_decided_in_this_method": true, "net_moment_without_4f_moments_μB_per_formula_unit": 0.0, "site_moments_without_4f_moments_μB": {"V2": [1.48, -1.48], "V1": [1.48, -1.48]}, "list_of_orders": [{"order": "the ground state's order (spins opposed in none of the V1–V2 pairs at 3.75 Å, all of the V2–V2 pairs at 3.85 Å and all of the V1–V1 pairs at 3.85 Å)", "energy_meV_per_magnetic_atom": -7.8}, {"order": "spins opposed in half of the V1–V2 pairs at 3.75 Å, all of the V2–V2 pairs at 3.85 Å and none of the V1–V1 pairs at 3.85 Å", "energy_meV_per_magnetic_atom": -4.7}, {"order": "spins opposed in none of the V1–V2 pairs at 3.75 Å, half of the V2–V2 pairs at 3.85 Å and half of the V1–V1 pairs at 3.85 Å", "energy_meV_per_magnetic_atom": -3.8}, {"order": "parallel spins", "energy_meV_per_magnetic_atom": 0}, {"order": "spins opposed in all of the V1–V2 pairs at 3.75 Å, all of the V2–V2 pairs at 3.85 Å and all of the V1–V1 pairs at 3.85 Å", "energy_meV_per_magnetic_atom": 6.3}]}, "measured": ["The measured magnetic order of its V atoms is antiferromagnetic, in a G-type pattern, by neutron diffraction, on a powder, at low temperature (quoted by Tung et al., arXiv:0807.4195, 2008).", "A real order can be non-collinear, or repeat over a longer distance than any of the few arrangements that are calculated."], "ground_state": {"method": "r²SCAN+U", "program": "our DFT code", "energy_above_hull_meV_per_atom": 0}, "notes_on_the_results": {"notes": ["By their coarse meshes of k-points, the list's energies can be several meV off. The list's structure is the one to which the ground state's order relaxed, which favours that order. Once they have relaxed too, others can lie far closer to it.", "The crystal's structure is within 0.1 Å of space group Pnma.", "The crystal's relaxation began in space group Pnma with 20 atoms in the primitive cell, and didn't keep that symmetry.", "Spins are parallel out to 3.75 Å, and opposed in all of the V1–V1 pairs at 3.85 Å and in all of the V2–V2 pairs at 3.85 Å. The spins form alternating (001) layers, 2.8 Å apart. The pairs that O bridges at over 140° are V–O–V at 3.75 Å (142°), all parallel; and V–O–V at 3.85 Å (144°), all opposed.", "This is the lowest state found from 37 collinear starts. The list's distances and energies, per V, are from rougher runs with fewer k-points, on one structure close to the final one. With the two compared states relaxed and with the full k-points, this state lies 2.9 meV per V below parallel spins. The comparison of the orders took in three patterns of the longer V–O bonds within the crystal's VO₂ sheets, which hold its axes of 5.638 and 5.249 Å and lie 3.75 Å apart. Started afresh with the longer bonds lying nearer to the axis of 5.638 Å in every sheet, and then relaxed, the orders end at these energies in meV per V above this state: parallel spins, +2.9; opposed sheets (A type), +6.0; spins opposed only within the sheets (C type), +14.1; all neighbours opposed (G type), +12.7. Started afresh with the longer bonds lying nearer to each of those axes in turn, from sheet to sheet, and then relaxed, the orders end at these energies in meV per V above this state: parallel spins, +7.1; opposed sheets (A type), +16.5; spins opposed only within the sheets (C type), 0; all neighbours opposed (G type), +13.5. Started afresh with the longer bonds lying nearer to the axis of 5.249 Å in every sheet, and then relaxed, the orders end at these energies in meV per V above this state: parallel spins, +37; opposed sheets (A type), +28; spins opposed only within the sheets (C type), +16.5; all neighbours opposed (G type), +10.6. The comparison of the orders is with the lowest parallel spins, whose long bonds lie otherwise than this state's, so their difference isn't a coupling of the spins alone. The list leaves out further states.", "The electrons with a U may settle in several states, and this is the lowest that a search found in this cell. The orbitals with a U have less symmetry than the starting structure, and the atoms were free to follow."]}}